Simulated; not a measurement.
{"formula": "ScFeAl", "space_group": "Imma", "property": "optical response and colour of a metal", "method": {"name": "r²SCAN", "program": "dft", "known_error": "In our tests on 21 metals, its reflectance near 633 nm missed the measured one by 4 percentage points in the median, but by 19 to 28 in copper, TiN and AuAl₂, and in an earlier test by 38 in VN."}, "notes": ["The spectrum is that of independent particles, without local fields or spin–orbit coupling. The free electrons' damping isn't calculated, but taken as 0.1 eV. The transitions between bands are smeared by 0.1 eV, and their lifetimes, which would smooth peaks and dips, are left out.", "A reflectance is a flat surface's at normal incidence, and the colour is that of its mirror reflection in daylight. They and ε are means over polarisations. The film is free-standing and has that mean ε, and the sunlight is AM1.5G. The sphere is far smaller than the wavelength, and a value for a range is a mean over photon energy.", "These are the figures of the magnetic order that is given, and can change much with that order. The plasma energy and colour can be far off if the moments are false.", "The lowest plasmon is taken as the first energy at which ε₁ rises through zero with an ε₂ under 2, or under 5 if that zero is sharp. The strongest peak of energy loss can lie far higher. Over 8 eV ε₁ often grazes zero, so the plasmon can be many eV wide, and another zero could have counted. Its energy hasn't been tested against measurement.", "The remaining notes are on the crystal's structure and ground state.", "r²SCAN puts the magnetic metals Cr, Fe and Co too low in energy beside many of their compounds, so one that has been made can seem unstable, most of all where that element is among its competing phases.", "r²SCAN can give a metal moments that are too large, or that the real one lacks, and can choose the wrong order."], "structure": {"cell": {"a": 5.131, "b": 5.237, "c": 7.237}, "sites": [["Sc", "4e", 0, 0.25, 0.6168], ["Fe", "4c", 0.25, 0.25, 0.25], ["Al", "4a", 0, 0, 0]], "relaxed_in": "r²SCAN", "starting_structure": "a calculated one from the Alexandria database"}, "values": {"unscreened_plasma_energy_of_free_electrons_eV": 3.8, "least_unscreened_plasma_energy_over_polarisations_eV": 3.11, "polarisation_of_plasmon_and_onset": "along b", "lowest_plasmon_eV": 15.51, "interband_onset_eV": null, "reflectance_percent": {"450 nm": 48, "550 nm": 52, "633 nm": 55, "650 nm": 55}, "permittivity_at_633_nm": {"ε1": -2.6, "ε2": 17}, "interband_ε2": {"0.5 eV": 59, "0.75 eV": 45, "1 eV": 33, "1.25 eV": 25, "1.5 eV": 21, "2 eV": 16, "3 eV": 9.7, "5 eV": 6.6}, "plasmonic_quality_−ε1/ε2_at_633_nm": 0.15, "colour_CIELAB": {"L*": 78, "a*": 0, "b*": 5, "C*": 5}, "sunlight_absorbed_by_an_opaque_piece_percent": 42, "daylight_through_a_10_nm_film_percent": 29, "width_of_hyperbolic_range_eV": 0.0, "absorption_of_a_small_sphere_in_water_um2_per_um3": {"400 to 700 nm": 20, "700 to 1350 nm": 5.8}, "mean_interband_ε2_from_800_to_2500_nm": 35}, "ground_state": {"method": "r²SCAN", "program": "dft", "energy_above_hull_meV_per_atom": 4, "magnetic_order": "ferromagnetic"}, "notes_on_the_results": {"notes": ["The free electrons' plasma energy is 3.80 eV (3.1 along a, 4.1 along b and 4.1 along c). The plasmon is given for light polarised along b, where the crystal conducts best. That polarisation's ε₁ first rises through zero at 2.99 eV, but with an ε₂ of 9.2 that is too damped to count as a plasmon. The lowest zero that is sharp, or has little loss, is the plasmon at 15.51 eV.", "Up to 8 eV, the mean ε₂ of the transitions between bands has a local peak of 7.9 at 6.7 eV. For light polarised along b, the ε₂ of the transitions between bands is already over 1 at 0.3 eV, the lowest energy that is looked at, so no onset is given. A clear window, in which it stays under 1 just above the plasmon, is looked for only where the plasmon lies under 5 eV.", "At 633 nm, by axis, ε is 2.3 + 19i along a, −3.5 + 14i along b and −6.5 + 17i along c. Depending on the polarisation, it reflects 51% along a, 54% along b and 60% along c, a contrast of 9 points.", "The absorption of a small sphere of it in water has no strong, clear peak between 0.5 and 5 eV, but rises to 70 μm² per μm³ by 5 eV. The sphere's plasmon needs ε₁ near −3.5 and a small ε₂.", "From 1.06 eV to 2.13 eV, ε₁ is negative for one polarisation and positive for another, and that is the widest of several such stretches. But to count as hyperbolic it has to be larger in size than ε₂ in both, and no such range is 0.05 eV wide. Within that stretch it comes nearest at 1.24 eV, where ε is 3.9 + 24i along a, −12 + 27i along b and −12 + 27i along c."]}, "run_times": {"this_property": ["r²SCAN single point with independent-particle optics (6 atoms, 1,024 k-points, 83 bands, k·p interpolation between the k-points, spin-polarised): 54 s on 16 vCPUs (AMD EPYC)."]}}